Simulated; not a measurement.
{"title": "Al (adatom) + Si (top layer) → Al (top layer) + Si (adatom), on Si₀.₅Ge₀.₅(001)-2×1, strained to the lattice of Si (−2.0%), with its path", "sort": "an adatom's exchange into the top layer", "process": "epitaxy on Si₀.₅Ge₀.₅ from the vapour, or its doping, pretreatment or contamination", "equation": "Al (adatom) + Si (top layer) → Al (top layer) + Si (adatom)", "surface": "Si₀.₅Ge₀.₅(001)-2×1, strained to the lattice of Si (−2.0%): rows of dimers, eight to a cell. It is clean. Before the step it holds one adatom, in the lowest place that was found outside the top layer. The displaced atom ends wherever the lowest path that was found leaves it, which needn't be its own lowest place.", "series": [{"series": "an adatom's exchange into the top layer, as the crystal changes (dopant: Al; face: (001)-2×1; cover: none; strain: that of growth on Si)", "what_changes": "the crystal", "here": "Si₀.₅Ge₀.₅"}, {"series": "an adatom's exchange into the top layer, as the dopant changes (crystal: Si₀.₅Ge₀.₅; face: (001)-2×1; cover: none; strain: that of growth on Si)", "what_changes": "the dopant", "here": "Al"}], "method": {"slab": "The slab has 7 atomic layers, and was built, before its strain, at the weighted mean of the r²SCAN+rVV10 lattice constants of Si and Ge. Its atoms are in one fixed random arrangement, apart from the site's, and other arrangements would give other values. Its lowest two layers are held, as is the underside's ending of H. The top's reconstruction and cover were chosen, and weren't tested against others. For this record DFT relaxed all but the 64 held atoms of the slab's 145 (AlGe₅₅Si₅₇H₃₂), in a periodic cell of 15.37 by 15.37 Å at 90° (2.36 nm²) that is 25 Å high.", "dft": "Plane-wave PAW DFT in our DFT code, with a cutoff of 510 eV (around which the plane waves fade out), the single k-point (0.25, 0.25), Gaussian smearing of 0.02 eV and a dipole correction. Structures were converged on r²SCAN+rVV10's own forces, to 0.03 eV/Å unless a doubt says otherwise, by our optimiser, in which a learned potential only chooses the next point. Each energy is then a single point with a search for lower electronic states, magnetic ones included. The values in HSE06-D3(BJ), rev-vdW-DF2 and RPBE are such single points on r²SCAN+rVV10's structures, and not those methods' own minima or saddles. RPBE has no dispersion term, so can put a state that dispersion binds, as it does a large adsorbed molecule, far too high.", "search": "Paths were searched with the potential PET-MAD (PET-MAD-S 1.6, learned from r²SCAN without spin), with D3(BJ) added. It relaxed 30 chains of images to 6 given ends, and found 30 paths, repeats included. 5 of the lowest paths were then tried in DFT. The record gives one that runs downhill from the gas if there is one, and otherwise the lowest, preferring those without side reactions. Each saddle has a negative curvature in DFT, and was followed down on both sides. A lower path, or another reaction altogether, may exist. For the product, DFT also began from a like step's form, with this step's elements put in and relaxed on a learned potential.", "zero_point_terms": "They are harmonic, from the vibrations of 6 atoms at and around the reacting bonds, with all the others held. Each is for r²SCAN+rVV10's own states, and needn't suit a method whose value is between others. ", "warnings": "The optimiser's points go through the program's interface for dynamics, which can warn of a trajectory's energy whenever the search jumps to an unrelated structure. A real change of electronic state at a given structure shows against its single point, and is then listed as a doubt."}, "known_errors": ["This sort of step hasn't been checked against measurements. Where 17 of our saddles' energies from the gas were set against experiments, mostly for small molecules on silicon and metals, r²SCAN+rVV10 was off by 0.38 eV on average (70% of their mean size), and too low in 16. On the same structures the error was 0.30 eV (55%) in rev-vdW-DF2, 0.28 eV (51%) in RPBE.", "In 94 random steps of this kind, a second search with two to four times the tries found a path more than 0.1 eV lower, or one with no barrier, in 6, where barriers averaged 1.0 eV. Six slower ones hadn't ended, and neither search can find a mechanism that wasn't among its routes.", "On our structures, mostly of non-metals, VASP's single points repeated 133 of r²SCAN+rVV10's barriers to 0.008 eV on average (1% of their mean size), and 159 reaction energies to 0.012 eV (1%). A finer k-mesh moved such values by under 0.01 eV on average (under 1%), and by 0.17 eV at most.", "Energies are electronic ones, extrapolated to no smearing, with no zero-point, thermal or entropy terms and no spin–orbit coupling. They hold for this slab and coverage, and the slab's size wasn't varied for this case."], "doubts": ["Some of these results are doubtful; see the notes after them."], "reacting_bonds": {"site_and_mechanism": "the Al adatom takes a top Si atom's place, and pushes it out onto the surface"}, "outcome": "4 saddles were found on the path.", "values": [{"quantity": "barrier", "definition": "The energy of saddle 3 less that of the surface before the step. It's the path's largest rise from a minimum to a later saddle.", "eV": {"r²SCAN+rVV10": 1.37, "HSE06-D3(BJ)": 1.3, "rev-vdW-DF2": 1.1, "RPBE": 1.09}, "agreement": "The slab's 3 methods with dispersion span 0.27 eV, or 20% of r²SCAN+rVV10's value.", "zero_point_term_to_add_eV": {"r²SCAN+rVV10": -0.03}}, {"quantity": "reverse barrier", "definition": "The energy of saddle 3 less that of intermediate 4. It's the largest such rise on the way back from the path's end. In rev-vdW-DF2 and RPBE, another of the path's saddles or minima gives a larger value, which is the one given.", "eV": {"r²SCAN+rVV10": 0.85, "HSE06-D3(BJ)": 0.77, "rev-vdW-DF2": 0.64, "RPBE": 0.73}, "agreement": "The slab's 3 methods with dispersion span 0.21 eV, or 25% of r²SCAN+rVV10's value.", "zero_point_term_to_add_eV": {"r²SCAN+rVV10": -0.03}}, {"quantity": "reaction energy", "definition": "The energy of the path's end less that of the surface before the step. It's negative where the step releases energy. The product is the minimum in which this path ends, and may not be the lowest.", "eV": {"r²SCAN+rVV10": 0.57, "HSE06-D3(BJ)": 0.66, "rev-vdW-DF2": 0.46, "RPBE": 0.36}, "agreement": "The slab's 3 methods with dispersion agree on the sign, and span 0.20 eV, or 35% of r²SCAN+rVV10's value. RPBE, without dispersion, has the same sign as r²SCAN+rVV10.", "zero_point_term_to_add_eV": {"r²SCAN+rVV10": -0.02}}, {"quantity": "reaction energy to the lowest product found", "definition": "The same equation's energy, to the lowest product found, which DFT relaxed from a form that this or a like step had reached. This case's series take this value. In it Si11 is bonded to Si12, Si8 and Ge24; Al145 is bonded to Si27, Ge23 and Si12.", "eV": {"r²SCAN+rVV10": 0.23, "HSE06-D3(BJ)": 0.27, "rev-vdW-DF2": 0.21, "RPBE": 0.21}, "agreement": "The slab's 3 methods with dispersion agree on the sign, and span 0.06 eV, or 26% of r²SCAN+rVV10's value. RPBE, without dispersion, has the same sign as r²SCAN+rVV10."}], "rate_constants": {"about": "log₁₀ of rates in s⁻¹ over one saddle at one site, by harmonic transition-state theory. Each takes its method's energies, and r²SCAN+rVV10's quantum vibrations of the atoms that the zero-point terms cover, with those under 50 cm⁻¹ raised to that. The spread is that of the methods with dispersion. It isn't the whole error, since tunnelling, other paths, anharmonic motion and the other atoms' entropy are left out. None is given where a barrier is too low for the theory, or from a molecule that the method binds by under 3kT. They haven't been checked against measurements, and aren't rates of growth or etching.", "tables": [{"of": "From the surface before the step over saddle 3.", "rates": [{"celsius": 400, "log10_per_second": {"r²SCAN+rVV10": 3.1, "HSE06-D3(BJ)": 3.6, "rev-vdW-DF2": 5.1, "RPBE": 5.2}, "spread_in_decades": 2.0}, {"celsius": 600, "log10_per_second": {"r²SCAN+rVV10": 5.4, "HSE06-D3(BJ)": 5.8, "rev-vdW-DF2": 7.0, "RPBE": 7.0}, "spread_in_decades": 1.6}, {"celsius": 800, "log10_per_second": {"r²SCAN+rVV10": 6.9, "HSE06-D3(BJ)": 7.2, "rev-vdW-DF2": 8.1, "RPBE": 8.2}, "spread_in_decades": 1.2}, {"celsius": 1000, "log10_per_second": {"r²SCAN+rVV10": 7.9, "HSE06-D3(BJ)": 8.2, "rev-vdW-DF2": 8.9, "RPBE": 9.0}, "spread_in_decades": 1.0}]}, {"of": "Backwards from intermediate 4 over saddle 3. In rev-vdW-DF2 and RPBE another saddle or minimum gives a larger rise, so there the step is probably slower.", "rates": [{"celsius": 400, "log10_per_second": {"r²SCAN+rVV10": 6.7, "HSE06-D3(BJ)": 7.3, "rev-vdW-DF2": 8.7, "RPBE": 8.2}, "spread_in_decades": 2.0}, {"celsius": 600, "log10_per_second": {"r²SCAN+rVV10": 8.1, "HSE06-D3(BJ)": 8.6, "rev-vdW-DF2": 9.6, "RPBE": 9.3}, "spread_in_decades": 1.5}, {"celsius": 800, "log10_per_second": {"r²SCAN+rVV10": 9.0, "HSE06-D3(BJ)": 9.4, "rev-vdW-DF2": 10.3, "RPBE": 10.0}, "spread_in_decades": 1.3}, {"celsius": 1000, "log10_per_second": {"r²SCAN+rVV10": 9.6, "HSE06-D3(BJ)": 10.0, "rev-vdW-DF2": 10.7, "RPBE": 10.5}, "spread_in_decades": 1.1}]}]}, "notes": ["Where two minima follow each other on the path, the saddle between them wasn't located. They can differ in conformation or in bonding.", "Some of this surface's bare mixed dimers have Si up, as a row's tilts were started alternating. ", "HSE06-D3(BJ)'s values are less sure, since the program warned of the surface before the step, saddle 1, saddle 2, saddle 3, intermediate 4, saddle 4 and the path's end (dispersion reference change)."], "states": {"about": "All of these are r²SCAN+rVV10's, unless a key names another method. An atom's number is its place in the cell, and a bonded neighbour is any atom within about 1.3 times the sum of the covalent radii, which at a saddle can be a mere contact. Energies count from the surface before the step, with any arriving gas far away. An imaginary wavenumber is from DFT's curvature along a direction that the optimiser's model gave, so its size is a lower limit. Bader's charges are left out where their basins were doubtful, and on a slab with covalent bonds between like atoms, where their signs can mislead. Löwdin's are on another scale, and are too positive by the electrons that their orbitals miss, as their mean shows. Atoms' moments are Hirshfeld's. A slab's gap and edges are those of the whole thin slab at its k-points, surface states and underside included, so they aren't the material's own. Those points omit Γ, so they can overstate even the slab's gap, and serve only to compare states. The dipole is the whole cell's, and is positive where its positive end is on top.", "in_order": [{"state": "the surface before the step", "is": "a minimum", "energy_eV": 0.0, "bonded_neighbours_Å": {"Si15": "Si31 2.34, Si27 2.37, Al145 2.43, Ge16 2.55", "Al145": "Si15 2.43, Si11 2.46, Si27 2.75"}, "loewdin_charges_e": {"Si15": 0.01, "Al145": 0.34, "mean of all atoms": 0.04}, "moments_muB": {"cell": 1.0, "Si12": 0.57}, "gap_eV": {"r²SCAN+rVV10": 0.63, "HSE06-D3(BJ)": 0.97}, "band_edges_from_the_vacuum_eV": {"r²SCAN+rVV10": {"highest_filled": -4.97, "lowest_empty": -4.34}, "HSE06-D3(BJ)": {"highest_filled": -5.06, "lowest_empty": -4.09}}, "dipole_e_Å": -0.04}, {"state": "the path's start", "is": "a minimum", "energy_eV": 0.0}, {"state": "saddle 1", "is": "a saddle", "energy_eV": 0.13, "imaginary_wavenumber_per_cm": 120, "bonded_neighbours_Å": {"Si15": "Si31 2.35, Si27 2.36, Al145 2.46, Ge16 2.53", "Al145": "Si15 2.46, Si11 2.51, Si27 2.77"}, "loewdin_charges_e": {"Si15": -0.01, "Al145": 0.26, "mean of all atoms": 0.04}, "moments_muB": {"cell": 1.0, "Al145": 0.27, "Si12": 0.24, "Si15": 0.11}, "gap_eV": {"r²SCAN+rVV10": 0.32, "HSE06-D3(BJ)": 0.56}, "dipole_e_Å": -0.08}, {"state": "intermediate 1", "is": "a minimum", "energy_eV": 0.11}, {"state": "saddle 2", "is": "a saddle", "energy_eV": 0.62, "imaginary_wavenumber_per_cm": 19, "bonded_neighbours_Å": {"Si15": "Si31 2.37, Si27 2.38, Al145 2.43, Ge16 2.54", "Al145": "Si15 2.43, Si27 3.02, Ge14 2.79"}, "loewdin_charges_e": {"Si15": 0.0, "Al145": 0.36, "mean of all atoms": 0.04}, "moments_muB": {"cell": 1.0, "Si15": 0.2, "Al145": 0.19, "Si13": 0.14}, "gap_eV": {"r²SCAN+rVV10": 0.44, "HSE06-D3(BJ)": 0.69}, "dipole_e_Å": -0.16, "other_bonds_since_the_reactants": "Ge14–Al145 formed, and Si11–Al145 parted"}, {"state": "intermediate 2", "is": "a minimum", "energy_eV": 0.62, "other_bonds_since_the_reactants": "Ge14–Al145 formed, and Si11–Al145 parted"}, {"state": "saddle 3", "is": "a saddle", "energy_eV": 1.37, "imaginary_wavenumber_per_cm": 144, "bonded_neighbours_Å": {"Si15": "Al145 2.36, Si27 2.36, Si11 2.80, Ge16 2.57", "Al145": "Si15 2.36, Si31 2.54, Si27 2.82, Ge14 3.02"}, "loewdin_charges_e": {"Si15": 0.08, "Al145": 0.23, "mean of all atoms": 0.04}, "moments_muB": {"cell": 1.0, "Al145": 0.27, "Si13": 0.13}, "gap_eV": {"r²SCAN+rVV10": 0.42, "HSE06-D3(BJ)": 0.66}, "dipole_e_Å": -0.23, "other_bonds_since_the_reactants": "Si11–Si15, Ge14–Al145 and Si31–Al145 formed, and Si11–Al145 and Si15–Si31 parted"}, {"state": "intermediate 3", "is": "a minimum", "energy_eV": 1.08, "other_bonds_since_the_reactants": "Si11–Si15, Si12–Ge39 and Si31–Al145 formed, and Si11–Al145 and Si15–Si31 parted"}, {"state": "intermediate 4", "is": "a minimum", "energy_eV": 0.52, "bonded_neighbours_Å": {"Si15": "Si11 2.32, Si27 2.48, Al145 2.44", "Al145": "Si31 2.43, Si15 2.44, Si27 2.53, Ge16 2.62"}, "loewdin_charges_e": {"Si15": 0.13, "Al145": 0.2, "mean of all atoms": 0.04}, "moments_muB": {"cell": 1.0, "Si12": 0.57}, "gap_eV": {"r²SCAN+rVV10": 0.38, "HSE06-D3(BJ)": 0.68}, "dipole_e_Å": -0.2, "other_bonds_since_the_reactants": "Si11–Si15, Ge16–Al145 and Si31–Al145 formed, and Si11–Al145, Si15–Ge16 and Si15–Si31 parted"}, {"state": "saddle 4", "is": "a saddle", "energy_eV": 0.77, "imaginary_wavenumber_per_cm": 49, "bonded_neighbours_Å": {"Si15": "Si11 2.28, Si12 2.54, Si27 2.81, Al145 2.65", "Al145": "Si31 2.47, Si27 2.53, Si15 2.65, Ge16 2.52"}, "loewdin_charges_e": {"Si15": 0.12, "Al145": 0.21, "mean of all atoms": 0.04}, "moments_muB": {"cell": 1.0, "Si12": 0.32, "Si15": 0.13}, "gap_eV": {"r²SCAN+rVV10": 0.34, "HSE06-D3(BJ)": 0.62}, "dipole_e_Å": -0.19, "other_bonds_since_the_reactants": "Si11–Si15, Si12–Si15, Ge16–Al145 and Si31–Al145 formed, and Si11–Al145, Si15–Ge16 and Si15–Si31 parted"}, {"state": "the path's end", "is": "a minimum", "energy_eV": 0.57, "bonded_neighbours_Å": {"Si15": "Si11 2.30, Si12 2.31, Al145 2.78", "Al145": "Si27 2.47, Si31 2.55, Si15 2.78, Ge16 2.58"}, "loewdin_charges_e": {"Si15": 0.1, "Al145": 0.22, "mean of all atoms": 0.04}, "moments_muB": {"cell": 1.0, "Ge16": 0.17, "Si11": 0.13}, "gap_eV": {"r²SCAN+rVV10": 0.3, "HSE06-D3(BJ)": 0.55}, "dipole_e_Å": -0.17, "other_bonds_since_the_reactants": "Si11–Si15, Si12–Si15, Ge16–Al145 and Si31–Al145 formed, and Si11–Al145, Si15–Ge16, Si15–Si27 and Si15–Si31 parted"}]}, "structures": {"about": "Positions in Å of the reacting groups and the atoms that hold them, with the vacuum along +z. The slab is periodic in its plane, so two bonded atoms may be printed a cell apart. The minima and saddles are r²SCAN+rVV10's.", "the path's start": "Si11 8.53 7.82 15.22; Si12 10.91 7.76 15.21; Ge14 3.22 11.49 15.66; Si15 8.56 11.53 15.12; Ge16 11.04 11.51 15.73; Si27 7.89 9.66 13.85; Si31 7.85 13.51 14.09; Al145 7.86 9.74 16.60", "saddle 1": "Si11 8.45 7.84 15.25; Si12 10.73 7.74 14.86; Ge14 3.22 11.48 15.66; Si15 8.54 11.51 15.19; Ge16 11.01 11.51 15.73; Si27 7.89 9.68 13.85; Si31 7.85 13.47 14.11; Al145 7.55 9.75 16.60", "saddle 2": "Si11 8.29 7.84 15.57; Si12 10.51 7.71 14.84; Ge14 3.34 11.48 15.59; Si15 8.49 11.55 15.27; Ge16 10.98 11.52 15.78; Si27 7.88 9.60 14.03; Si31 7.87 13.47 14.03; Al145 6.12 11.36 15.75", "saddle 3": "Si11 8.47 7.97 15.54; Si12 10.63 7.63 14.74; Ge14 3.45 11.51 15.63; Si15 8.60 10.75 15.84; Ge16 11.11 11.27 15.78; Si27 7.91 9.59 13.89; Si31 7.77 13.42 14.15; Al145 6.45 11.57 15.27", "saddle 4": "Si11 8.26 7.52 15.04; Si12 10.65 7.95 15.13; Ge14 3.20 11.48 15.67; Si15 8.89 9.12 16.54; Ge16 11.45 11.65 15.74; Si27 7.85 9.50 13.96; Si31 7.90 13.33 14.14; Al145 9.00 11.39 15.19", "the path's end": "Si11 8.24 7.69 15.16; Si12 10.85 7.87 15.26; Ge14 3.20 11.47 15.66; Si15 9.40 8.95 16.70; Ge16 11.48 11.57 15.72; Si27 7.71 9.53 13.93; Si31 7.97 13.34 14.15; Al145 8.98 11.24 15.18"}, "notes_on_the_results": {"doubts": ["The program warned of the lowest product in HSE06-D3(BJ) (dispersion reference change)."]}, "run_times": ["relaxations with the learned potential PET-MAD and D3(BJ), 5 runs (145 atoms): 85 to 1,056 s each on 8 vCPUs (AMD EPYC).", "r²SCAN+rVV10 relaxation in our DFT code, with the learned potential PET-MAD choosing the steps, 12 runs (145 atoms): 253 to 757 s each on 16 vCPUs (AMD EPYC, AMD EPYC 9755, Intel Xeon).", "r²SCAN+rVV10 single point in our DFT code, with a search for lower electronic states, 22 runs (145 atoms): 237 to 1,438 s each on 16 vCPUs (AMD EPYC, AMD EPYC 9755, AMD EPYC 9R45, Intel Xeon).", "search for the step's paths with the learned potential PET-MAD and D3(BJ) (145 atoms): 3,754 s on 16 vCPUs (AMD EPYC).", "r²SCAN+rVV10 search for saddles and their ends in our DFT code, with the learned potential PET-MAD choosing the steps (145 atoms): 15,903 s on 16 vCPUs (AMD EPYC).", "rev-vdW-DF2 single point in our DFT code, with a search for lower electronic states, 3 runs (145 atoms): 158 to 461 s each on 16 vCPUs (AMD EPYC, AMD EPYC 9755, Intel Xeon).", "RPBE single point in our DFT code, with a search for lower electronic states, 3 runs (145 atoms): 97 to 375 s each on 16 vCPUs (AMD EPYC, AMD EPYC 9755).", "HSE06-D3(BJ) single point in our DFT code, with a search for lower electronic states, 3 runs (145 atoms): 27 to 36 s each on one H100.", "rev-vdW-DF2 single points on 5 structures in our DFT code, with a search for lower electronic states (145 atoms): 1,341 s on 16 vCPUs (AMD EPYC).", "RPBE single points on 5 structures in our DFT code, with a search for lower electronic states (145 atoms): 840 s on 16 vCPUs (AMD EPYC).", "HSE06-D3(BJ) single points on 5 structures in our DFT code, with a search for lower electronic states (145 atoms): 146 s on one H100.", "r²SCAN+rVV10 force constants by finite differences in our DFT code, 7 runs (145 atoms): 1,312 to 6,839 s each on 16 vCPUs (AMD EPYC, Intel Xeon)."]}